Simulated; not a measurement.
{"formula": "Yb4Rh7Ge6", "space_group": "Im-3m", "property": "Bader charges", "method": {"name": "r²SCAN, with Bader's analysis of the density", "program": "our DFT code", "known_error": "In our tests on over 100 crystals, our DFT code's and VASP's mean charges of an element differed by 0.01 e in the median, and by about 0.3 e at most, in perchlorates, where our DFT code's match a calculation with all the electrons."}, "notes": ["Sites are numbered by element in the order of the structure's list, and are given only where an element's atoms differ by 0.05 e or more.", "A Bader charge is not an oxidation state: in a salt it's usually smaller, and in an alloy it also counts how the atoms share the space.", "Our own script averages the atoms' charges, and gives any maximum of the density on a bond between two like atoms of a non-metal or metalloid to those atoms.", "Electrons between the atoms, as in an electride, count as an atom's unless the density has a maximum there.", "The values leave out spin–orbit coupling.", "The remaining notes are on the crystal's structure and ground state.", "r²SCAN binds trivalent Yb too weakly, by about 0.6 eV for each Yb atom beyond its usual error, and divalent YbCl₂ by 0.4, in our tests against measurement. It also puts Yb's filled 4f levels too high, which narrows the gap of a compound of divalent Yb or closes it.", "r²SCAN can give a metal moments that are too large, or that the real one lacks, and can choose the wrong order."], "caution": "The crystal's structure or ground state is in some doubt; see the notes after the results.", "values": {"mean_charges_e": {"Yb": 1.53, "Rh": -0.71, "Ge": -0.19}, "charges_of_unlike_sites_e": {"Rh1": -0.58, "Rh2": -0.74}, "mean_basin_volumes_Å3": {"Yb": 14.1, "Rh": 18.4, "Ge": 17.2}}, "structure": {"cell": {"a": 8.325}, "sites": [["Yb", "8c", 0.25, 0.25, 0.25], ["Rh", "2a", 0, 0, 0], ["Rh", "12d", 0.25, 0, 0.5], ["Ge", "12e", 0.3232, 0, 0]], "relaxed_in": "r²SCAN", "starting_structure": "a measured one from the Crystallography Open Database"}, "ground_state": {"method": "r²SCAN", "program": "our DFT code", "energy_above_hull_meV_per_atom": 12, "magnetic_order": "ferrimagnetic", "kind_of_order_is_decided_in_this_method": false}, "notes_on_the_results": {"notes": ["The remaining notes are on the crystal's structure and ground state.", "Spin–orbit coupling takes the ground state's density of states at the Fermi level from 1.19 to 1.48 per eV per atom. So large a change may come from a sharp peak, and is then unreliable.", "Spin–orbit coupling takes the ground state's largest spin moment from 0.44 to 0.30 μB."]}, "run_times": {"this_property": ["Our DFT code, r²SCAN single point with Bader charges (17 atoms, 8×8×8 k-mesh, spin-polarised): 10 min on 16 vCPUs (Intel Xeon)."]}}